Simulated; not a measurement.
{"formula": "SrNp(PO4)2", "space_group": "Cmce", "property": "effective masses", "method": {"name": "r²SCAN without spin–orbit coupling or phonons, as the bare bands' conductivity masses, averaged over each edge's carriers at 300 K", "program": "The DFT code and BoltzTraP2 26.3.1"}, "notes": ["A carrier's mass is the harmonic mean over directions.", "The distance to the next band is the least at one k-point, among the states within 0.1 eV of the edge.", "The moments are held in their order, which a real crystal may have lost at 300 K. Another order, even of nearly the same energy, can halve or double a heavy mass.", "Values are capped at 50 mₑ. A heavier mass is only rough, and the interpolation's noise can make it far too light.", "In reality an actinide's 5f bands are much changed by spin–orbit coupling and by correlation, which are left out, so the figures for any edge that is made of them are only a rough guide.", "Coordinates of k are in the reciprocal axes of the conventional cell.", "The remaining notes are on the crystal's structure and ground state.", "A partly filled 5f shell has several states in r²SCAN, and a calculation can end in one that is up to 0.1 eV per atom above the lowest, with another gap and another ranking of the magnetic orders.", "The ground state's moments on neptunium are the spins alone, without the orbital moments that spin–orbit coupling brings. The real moments on neptunium, and their order, may be quite different, or they may vanish.", "r²SCAN puts the filled 5f levels of neptunium too high and the empty ones too low, so the real gap may be much wider than r²SCAN's, as it was by 1.5 to 2 eV in our tests of three dioxides.", "With spin–orbit coupling a gap in r²SCAN is usually too narrow, so it needn't be nearer the real one than the gap without.", "r²SCAN can choose the wrong magnetic order, or give one to a crystal that really has none."], "caution": "Some of these results are doubtful; see the notes after them.", "values": {"electron_mass_mₑ": 14, "electron_masses_by_direction_mₑ": {"along a": 8.5, "along b": 10, "along c": "over 50"}, "electron_density_of_states_mass_mₑ": 11, "effective_density_of_conduction_states_at_300_K_per_cm3": 9.5e+20, "conduction_bottom_at": "Γ", "distance_to_the_next_conduction_band_of_its_spin_eV": 0.0, "hole_mass_mₑ": "over 50", "hole_masses_by_direction_mₑ": {"along a": 24, "along b": "over 50", "along c": "over 50"}, "hole_density_of_states_mass_mₑ": 29, "effective_density_of_valence_states_at_300_K_per_cm3": 3.8e+21, "valence_top_at": "near k = (0.67, 0.01, 0.02)", "distance_to_the_next_valence_band_of_its_spin_eV": 0.0}, "structure": {"cell": {"a": 10.539, "b": 8.953, "c": 13.3}, "sites": [["Sr", "8e", 0.25, 0.0184, 0.25], ["Np", "8f", 0, 0.2272, 0.0932], ["P", "8d", 0.2739, 0, 0], ["P", "8f", 0, 0.1802, 0.8182], ["O", "8f", 0, 0.008, 0.8127], ["O", "8f", 0, 0.234, 0.9269], ["O", "16g", 0.116, 0.2369, 0.7587], ["O", "16g", 0.1424, 0.0821, 0.5772], ["O", "16g", 0.1911, 0.105, 0.0637]], "relaxed_in": "r²SCAN", "starting_structure": "a calculated one from the Materials Project"}, "ground_state": {"method": "r²SCAN", "program": "dft", "energy_above_hull_meV_per_atom": 0, "magnetic_order": "antiferromagnetic", "kind_of_order_is_decided_in_this_method": false}, "notes_on_the_results": {"notes": ["Electrons, whose edge lies at Γ: 8.52 mₑ along a, 10.1 along b and 360 along c, with a harmonic mean of 13.7. Their density-of-states mass, with all bands and valleys, is 11.3 mₑ. At the edge's own wavevector, the next band of its spin lies 0.01 eV higher. Among the states within 0.1 eV of the edge, that vertical distance falls to zero.", "Holes, whose edge lies at a point near k = (0.67, 0.01, 0.02): 24.3 mₑ along a, 73 along b and 230 along c, with a harmonic mean of 51. Their density-of-states mass, with all bands and valleys, is 28.6 mₑ. Two bands of one spin meet at the edge, to within 5 meV.", "HSE06 puts the valence top at zone-boundary point k = (1, 0, 0), so the holes' masses may differ from these.", "The gap of these bands, 1.59 eV, is well under HSE06's, 3.81, so their edges may be other states than the real ones, or have other shapes.", "The remaining notes are on the crystal's structure and ground state.", "The magnetic order is undecided, since the lowest states are too close to rank with confidence.", "The gap depends on the order: in r²SCAN and on the same k-points, another state, with a net moment of 1.5 μB per formula unit, has a gap that is 0.10 eV narrower.", "The ground state's band edges weren't searched for again with spin–orbit coupling, so its gap with that may be too wide."], "on_the_method": {"known_error": "We have no test on magnets or on bands as narrow as its electrons' and holes', whose masses depend strongly on the functional, and whose real carriers often hop as small polarons."}}, "run_times": {"this_property": ["r²SCAN single point with band energies, 7 runs (48 atoms, 72 k-points, spin-polarised): from 3.9 min (bands at 24 k-points) to 14 min (bands at 160 k-points) on 16 vCPUs (AMD EPYC), summing to 68 min.", "BoltzTraP2, band interpolation and Boltzmann transport (48 atoms, 24 bands, 38 irreducible k-points): 4 s on 4 vCPUs (AMD EPYC).", "Together these used 18 vCPU-hours."]}}